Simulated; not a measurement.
{"formula": "NbNi9Al2", "space_group": "P4/mmm", "property": "plasma frequency and Fermi velocity", "method": {"name": "r²SCAN", "program": "The DFT code and BoltzTraP2 26.3.1", "known_error": "In our tests on 28 metals, its plasma frequencies missed the measured ones by 13% in the median and were mostly too high, most of all in the magnets Fe and FeSn, at 1.7 and 2.6 times the measured."}, "notes": ["BoltzTraP2 interpolated the bands from 2356 irreducible k-points. The sums over the Fermi surface are at 300 K, without spin–orbit coupling. The plasma frequency is Drude's, unscreened. All electrons are taken to have one mean free path λ, which isn't calculated. Correlations that make electrons heavier are left out.", "These are the figures of the magnetic order that is given, and can change much with that order."], "caution": "The crystal's structure or ground state is in some doubt; see the notes after the results.", "structure": {"cell": {"a": 3.581, "c": 10.574}, "sites": [["Nb", "1a", 0, 0, 0], ["Ni", "1c", 0.5, 0.5, 0], ["Ni", "2e", 0, 0.5, 0.5], ["Ni", "2h", 0.5, 0.5, 0.3367], ["Ni", "4i", 0, 0.5, 0.1718], ["Al", "2g", 0, 0, 0.3392]], "relaxed_in": "r²SCAN", "starting_structure": "a calculated one from the Materials Project"}, "values": {"plasma_frequency_eV": 2.48, "rms_fermi_velocity_1e5_m_per_s": 2.36, "resistivity_times_mean_free_path_1e-16_ohm_m2": 25.8, "lowest_plasma_frequency_eV": 2.13, "highest_plasma_frequency_eV": 2.63, "resistivity_times_mean_free_path_along_best_axis_1e-16_ohm_m2": 22.5, "resistivity_times_mean_free_path_along_worst_axis_1e-16_ohm_m2": 36.6, "spin_polarisation_of_current_percent": 3}, "ground_state": {"method": "r²SCAN", "program": "dft", "energy_above_hull_meV_per_atom": 0, "magnetic_order": "ferromagnetic", "kind_of_order_is_decided_in_this_method": false}, "notes_on_the_results": {"notes": ["The plasma frequency is 2.63 eV in the ab plane and 2.13 along c, with a root mean square of 2.48.", "The resistivity times λ is 22.5 × 10⁻¹⁶ Ω m² in the ab plane and 36.6 along c, with a harmonic mean of 25.8.", "The mean plasma frequency is 1.78 eV for the majority spin and 1.72 eV for the minority spin, which add in squares. In these sums the two spins have 0.05 and 0.42 states per eV and atom, with root-mean-square velocities of 5.05 and 1.74 × 10⁵ m/s. With one relaxation time, the current's spin polarisation is 3%, in favour of the majority spin.", "The remaining notes are on the crystal's structure and ground state.", "The magnetic order is undecided, since the lowest states are too close to rank with confidence. DFT often gives a metal weak moments that the real one lacks, so this one's may not be real."]}, "run_times": {"this_property": ["r²SCAN single point with band energies, 16 runs (12 atoms, 784 k-points, spin-polarised): from 22 s (bands at 60 k-points) to 38 s (bands at 320 k-points) on 16 vCPUs (AMD EPYC), summing to 8.1 min.", "BoltzTraP2, band interpolation and Boltzmann transport, 5 runs (12 atoms): from 6 s (22 bands, 60 irreducible k-points) to 57 s (22 bands, 2,356 irreducible k-points) on 4 vCPUs (AMD EPYC), summing to 94 s.", "Together these used 2.3 vCPU-hours."]}}